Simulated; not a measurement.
{"formula": "Li3Ni5OF11", "space_group": "P1", "property": "electric field gradients and quadrupole couplings", "method": {"name": "r²SCAN+U (U = 2.4 eV on Ni)", "program": "our DFT code", "known_error": "In our tests on 74 crystals, none a known magnet or with a U, 83 quadrupole couplings lay typically 10% from the measured ones, but small ones can be far off, and in four salts with nearly degenerate d orbitals Fe's Mössbauer splittings were mostly 1.6 to 3 times too large."}, "notes": ["The gradients are for atoms at rest. Vzz is the tensor's principal value of largest size. A coupling is the size of eQVzz/h, for the isotope's tabulated quadrupole moment Q (Stone, IAEA, INDC(NDS)-0833, 2021). A site's number counts its element's sites in the structure's order.", "The gradients are those of the magnetic state, whose order, uneven filling of the orbitals or slight distortion can give a site a gradient or an asymmetry that the structure's symmetry forbids. Where it makes a site's atoms differ, the largest is given. An NQR line leaves out the hyperfine field of that order, which would split it.", "The remaining notes are on the crystal's structure and ground state.", "In our tests on five chlorides and bromides, the gap in r²SCAN with a U was up to 1.5 eV too narrow. We have tested no fluoride, whose gap may be several eV too narrow.", "r²SCAN+U can choose the wrong magnetic order, or give one to a crystal that really has none."], "caution": "Some of these results are doubtful; see the notes after them.", "values": {"sites": {"Li1": {"Vzz_1e21_V_per_m2": 0.074, "asymmetry": 0.47, "Vzz_axis": "at 69° to its shortest bond (to F)", "isotope": "7Li", "quadrupole_coupling_size_MHz": 0.072, "highest_NQR_line_MHz": 0.037}, "Li2": {"Vzz_1e21_V_per_m2": -0.185, "asymmetry": 0.31, "Vzz_axis": "towards a neighbouring F", "isotope": "7Li", "quadrupole_coupling_size_MHz": 0.179, "highest_NQR_line_MHz": 0.091}, "Li3": {"Vzz_1e21_V_per_m2": -0.065, "asymmetry": 0.97, "isotope": "7Li", "quadrupole_coupling_size_MHz": 0.063, "highest_NQR_line_MHz": 0.036}, "Ni1": {"Vzz_1e21_V_per_m2": 0.25, "asymmetry": 0.96, "isotope": "61Ni", "quadrupole_coupling_size_MHz": 0.991, "highest_NQR_line_MHz": 0.567}, "Ni2": {"Vzz_1e21_V_per_m2": -0.95, "asymmetry": 0.52, "isotope": "61Ni", "quadrupole_coupling_size_MHz": 3.72, "highest_NQR_line_MHz": 1.94}, "Ni3": {"Vzz_1e21_V_per_m2": -7.69, "asymmetry": 0.16, "isotope": "61Ni", "quadrupole_coupling_size_MHz": 30.1, "highest_NQR_line_MHz": 15.1}, "Ni4": {"Vzz_1e21_V_per_m2": -7.63, "asymmetry": 0.19, "isotope": "61Ni", "quadrupole_coupling_size_MHz": 29.9, "highest_NQR_line_MHz": 15.0}, "Ni5": {"Vzz_1e21_V_per_m2": -7.33, "asymmetry": 0.08, "isotope": "61Ni", "quadrupole_coupling_size_MHz": 28.7, "highest_NQR_line_MHz": 14.4}, "O": {"Vzz_1e21_V_per_m2": -6.58, "asymmetry": 0.48, "isotope": "17O", "quadrupole_coupling_size_MHz": 4.07, "highest_NQR_line_MHz": 1.17}, "F1": {"Vzz_1e21_V_per_m2": -6.81, "asymmetry": 0.85}, "F2": {"Vzz_1e21_V_per_m2": -6.1, "asymmetry": 0.11}, "F3": {"Vzz_1e21_V_per_m2": -6.84, "asymmetry": 0.66}, "F4": {"Vzz_1e21_V_per_m2": -6.11, "asymmetry": 0.34}, "F5": {"Vzz_1e21_V_per_m2": -6.15, "asymmetry": 0.03}, "F6": {"Vzz_1e21_V_per_m2": 5.8, "asymmetry": 0.8}, "F7": {"Vzz_1e21_V_per_m2": -5.96, "asymmetry": 0.08}, "F8": {"Vzz_1e21_V_per_m2": -6.52, "asymmetry": 0.34}, "F9": {"Vzz_1e21_V_per_m2": 4.51, "asymmetry": 0.94}, "F10": {"Vzz_1e21_V_per_m2": 4.97, "asymmetry": 0.9}, "F11": {"Vzz_1e21_V_per_m2": -6.12, "asymmetry": 0.19}}}, "structure": {"cell": {"a": 5.087, "b": 5.441, "c": 8.806, "alpha": 74.52, "beta": 89.56, "gamma": 62.64}, "sites": [["Li", "1a", 0, 0, 0], ["Li", "1a", 0.0732, 0.86, 0.3599], ["Li", "1a", 0.5852, 0.8403, 0.8704], ["Ni", "1a", 0.2773, 0.4542, 0.7557], ["Ni", "1a", 0.3008, 0.3999, 0.0966], ["Ni", "1a", 0.5367, 0.9755, 0.4992], ["Ni", "1a", 0.7668, 0.4401, 0.2615], ["Ni", "1a", 0.8144, 0.3589, 0.5971], ["O", "1a", 0.7769, 0.1631, 0.4554], ["F", "1a", 0.2373, 0.1701, 0.2979], ["F", "1a", 0.2558, 0.1821, 0.9548], ["F", "1a", 0.2653, 0.1738, 0.6468], ["F", "1a", 0.3121, 0.6766, 0.8933], ["F", "1a", 0.3179, 0.6771, 0.204], ["F", "1a", 0.3676, 0.6717, 0.5565], ["F", "1a", 0.7193, 0.1712, 0.8034], ["F", "1a", 0.7444, 0.1855, 0.1363], ["F", "1a", 0.8289, 0.6644, 0.3983], ["F", "1a", 0.8274, 0.6591, 0.7087], ["F", "1a", 0.8568, 0.6615, 0.0602]], "relaxed_in": "r²SCAN+U (U = 2.4 eV on Ni)", "starting_structure": "a calculated one from the Alexandria database"}, "ground_state": {"method": "r²SCAN+U", "program": "our DFT code", "energy_above_hull_meV_per_atom": 65, "magnetic_order": "ferrimagnetic"}, "notes_on_the_results": {"notes": ["The gradient at Ni1, Ni2, Ni3, Ni4 and Ni5 is less sure than the known error says. In our repeats of gradients over 0.3 × 10²¹ V/m² that passed our other checks, our DFT code's and VASP's sizes differed by over a quarter at 17 of 48 sites of Ni and 12 of 44 of Ir, against 4% of all others.", "Where the asymmetry is near 1, Vzz's sign and axis say little."]}, "run_times": {"this_property": ["Our DFT code, r²SCAN+U single point with electric field gradients (20 atoms, 192 k-points, spin-polarised): 2.3 min on 16 vCPUs (Intel Xeon)."]}}